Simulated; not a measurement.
{"formula": "Ba3Ca2Au4Zn2", "space_group": "P-3m1", "property": "relaxed structure and formation energy", "method": {"name": "r²SCAN", "program": "dft", "known_error": "On alloys and other crystals with few anions or none in our tests, it missed measured formation enthalpies by 0.05 eV per atom and volumes by 1.5% on average. Its competing phases and elements may have used any of our builds. Put on one zero, their energies agreed within 0.13 meV per atom in nine of ten, but about one magnetic run in fifty ended in another state."}, "notes": ["A learned potential took the relaxation's first steps, and DFT finished it. No distortion of lower symmetry was looked for, except any that an order of spins or orbitals brings, so the crystal may be unstable against one.", "The values with spin–orbit coupling rest on a further run, with no atom moved. All the others leave it out.", "The hull is built from a list of measured and predicted phases of these elements, in the same method. Most of those were relaxed by a learned potential and then loosely by DFT, which in a few left the potential's cell as it was.", "In our tests the cohesive energies of 22 transition metals missed by 0.4 eV per atom on average, and a compound carries its elements' errors in proportion.", "The states at the Fermi level are averaged over about 0.1 eV.", "A label such as Ba1 counts that element's sites, in the structure's order.", "The formation energy is relative to bcc Ba, fcc Ca, fcc Au and hcp Zn.", "Our list of phases has no other structure of this formula, so none was compared."], "structure": {"cell": {"a": 4.731, "c": 17.209}, "sites": [["Ba", "1a", 0, 0, 0], ["Ba", "2c", 0, 0, 0.2531], ["Ca", "2d", "1/3", "2/3", 0.435], ["Au", "2d", "1/3", "2/3", 0.1283], ["Au", "2d", "1/3", "2/3", 0.6236], ["Zn", "2d", "1/3", "2/3", 0.8726]], "relaxed_in": "r²SCAN", "before_relaxation": {"source": "a calculated one from the Alexandria database", "space_group": "P-3m1", "cell": {"a": 4.793, "c": 17.262}, "sites": [["Ba", "1a", 0, 0, 0], ["Ba", "2c", 0, 0, 0.2542], ["Ca", "2d", "1/3", "2/3", 0.4349], ["Au", "2d", "1/3", "2/3", 0.1288], ["Au", "2d", "1/3", "2/3", 0.6228], ["Zn", "2d", "1/3", "2/3", 0.872]]}}, "values": {"formation_energy_eV_per_atom": -0.613, "energy_above_hull_meV_per_atom": 61, "cohesive_energy_eV_per_atom": 3.06, "band_gap_eV": 0.0, "states_at_fermi_level_per_eV_per_atom": 0.54, "unenhanced_sommerfeld_coefficient_mJ_per_K2_per_mol_of_atoms": 1.26, "density_g_per_cm3": 7.02, "volume_Å3_per_atom": 30.32, "magnetic_order": "none", "formation_energy_with_spin_orbit_eV_per_atom": -0.619, "band_gap_with_spin_orbit_eV": 0.0, "states_at_fermi_level_with_spin_orbit_per_eV_per_atom": 0.5, "dimensions_of_bonding": 3, "is_polar": false, "nearest_neighbours_Å": {"Au–Zn": 2.73, "Ca–Au": 2.91, "Ba–Au": 3.46, "Ba–Zn": 3.48}, "neighbours": {"Ba1": "6 Zn at 3.50 Å and 6 Au at 3.51 Å", "Ba2": "6 Au (3 at 3.46 and 3 at 3.47 Å) and 3 Zn at 3.48 Å", "Ca": "4 Au (3 at 2.91 and 1 at 3.25 Å) and 3 Ca at 3.53 Å", "Au1": "3 Zn at 2.73 Å and 6 Ba (3 at 3.47 and 3 at 3.51 Å)", "Au2": "4 Ca (3 at 2.91 and 1 at 3.25 Å) and 3 Ba at 3.46 Å", "Zn": "3 Au at 2.73 Å and 6 Ba (3 at 3.48 and 3 at 3.50 Å)"}, "lowest_mixture_of_other_formulas": [{"formula": "BaAu", "space_group": "Pnma", "share_of_atoms": 0.455, "formation_energy_eV_per_atom": -0.789, "structure_is_from": "the Materials Project"}, {"formula": "CaZn2", "space_group": "Imma", "share_of_atoms": 0.204, "formation_energy_eV_per_atom": -0.318, "structure_is_from": "the Materials Project"}, {"formula": "Ba2Ca3Au4", "space_group": "P2_1/c", "share_of_atoms": 0.204, "formation_energy_eV_per_atom": -0.783, "structure_is_from": "Alexandria"}, {"formula": "CaAuZn", "space_group": "Pnma", "share_of_atoms": 0.136, "formation_energy_eV_per_atom": -0.66, "structure_is_by_analogy": true}], "energy_above_that_mixture_meV_per_atom": 61}, "notes_on_the_results": {"notes": ["No lower state came from starting with parallel spins."]}, "run_times": {"relaxation_and_ground_state": ["The learned potential PET-MAD, first guess at the structure, which DFT may not use (11 atoms): 12 s on 4 vCPUs (AMD EPYC).", "r²SCAN single point, 5 runs (11 atoms): from 14 s (144 k-points, light settings) to 26 s (324 k-points) on 4 vCPUs (AMD EPYC), summing to 1.7 min.", "r²SCAN relaxation (11 atoms, 144 k-points, 5 steps): 12 s on 16 vCPUs (AMD EPYC).", "r²SCAN single point with band energies (11 atoms, 225 k-points, bands at 95 k-points): 17 s on 16 vCPUs (AMD EPYC).", "r²SCAN single point with density of states (11 atoms, 72 k-points, 576-point k-mesh for the density of states): 9 s on 16 vCPUs (AMD EPYC).", "r²SCAN+SOC single point with density of states (11 atoms, 72 k-points, 576-point k-mesh for the density of states): 33 s on 16 vCPUs (AMD EPYC).", "Together these used 27 vCPU-minutes."]}}